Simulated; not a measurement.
{"conductor": "HfSi2 (C49)", "space_group": "Cmcm (63)", "shape": "a free-standing (010) film with both faces ending in Si that, as cut, lies 2.10 Å above the next layer, of Hf", "atoms_in_the_bare_cut's_repeat": "Hf4Si10", "nominal_thickness_nm_at_r²SCAN's_lattice": 1.7, "series": ["The (010) films of HfSi2 (C49) with both faces ending in Si that, as cut, lies 2.10 Å above the next layer, of Hf", "Conductors' bare films of about 1.8 nm in thickness"], "about": "The ballistic conductance counts the channels that are open along the current, with the atoms at rest. It's the most that this perfect periodic structure could pass, with ideal contacts, and isn't a resistivity: a real line conducts far less once it's longer than a mean free path, and roughness can scatter its surface's states most.", "method": "Plane-wave PAW DFT in VASP, in r²SCAN, PBEsol, RPBE and PBEsol+SOC, at 450 eV, with the datasets Si and Hf_pv, about 15 Å of vacuum and no dipole correction. The structure is r²SCAN's, and in PBEsol and RPBE it's scaled evenly to that method's own bulk volume, without being relaxed again. PBEsol+SOC adds spin–orbit coupling to PBEsol's converged potential, without further self-consistency. The self-consistent run, which gives the work function, has a Gaussian smearing of 0.06 eV, and k-points that span 60 Å or more. In its fixed potential we took the bands and their slopes at 523 k-points in r²SCAN, on a mesh that is 2 times as fine near the Fermi level. Our own script then continued each level linearly across its cell of that mesh, found the chemical potential at 300 K, and averaged the number of open channels over the electrons' energies. The bulk's values are calculated likewise, along the same direction. The nominal thickness is that of a layer that holds the conductor's atoms at the bulk's mean volume for an atom. The excess energy is at 0 K, over as much of the bulk crystal as its atoms make, with the rest as diamond Si. That is a lower bound, as the conductor may form a richer compound before it can stand beside that element. 1 fΩ m² is 10⁻¹⁵ Ω m², and one quantum is 77.5 µS.", "structure_found_by": "It's a flat cut through the crystal. It keeps r²SCAN's bulk lattice along its plane, in the shortest repeat. PBEsol relaxed all its atoms, both as cut and from a shaken start with no symmetry. The shaken one ended no lower, to within 6 meV, so r²SCAN then relaxed the other. Longer repeats and other packings weren't searched, so it needn't be the lowest form, and a real film might reconstruct or break up. r²SCAN's relaxation has 0.1 eV of smearing, and k-points that span 40 Å or more. With those it also tried a start with parallel moments and one with mixed signs. No moment of 0.1 μB stayed that lowers the cell by 3 meV, so the final runs start with no spin.", "tests": "Our sums gave free electrons' exact conductance within 1% in one, two and three dimensions, but they can miscount at a node or a small gap, usually upwards, unless the mesh there is very fine. Several metals' bulk conductances are within about 1% of those that a second code, our DFT code, gave by another method, and CoSi's and CuAl2's within 3%. A finer mesh moved most tested bulks' by at most about 1%. In seven films, of Cu, Ru, Mo, NiAl, MoP, CoSi and NbAs, a cutoff of 600 eV, 5 Å more vacuum, denser k-points or a finer mesh for the bands moved r²SCAN's conductance by at most 1.1%, its excess energy by 0.4% and its work function by 0.03 eV (0.7%). ", "lab_check": "The conductance hasn't been checked against measurements. The work functions missed our check, on 24 clean faces of ten elements, in films of 1.5 nm or more, against Derry, Kern and Worth's recommended values (as arXiv:1902.07811 quotes them). On average r²SCAN's were 0.28 eV (5.9%) off, PBEsol's 0.20 eV (4.2%) and RPBE's 0.41 eV (8.7%), mostly too low, where our mark was 5%. Their changes between faces were 38 to 43% off, against a mark of 35%, though about 89% had the right sign.", "results": {"r²SCAN": {"ballistic_conductance_along": {"[001]": {"in_quanta_of_2e2_over_h_per_nm_of_width": 11.9, "per_area_of_the_cross_section_per_fOhm_m2": 0.544, "the_bulk's_per_fOhm_m2": 0.417, "over_the_bulk's": 1.3, "quanta_with_the_chemical_potential_shifted_by_eV": {"-0.2": 13.2, "-0.1": 13.0, "+0.1": 11.2, "+0.2": 11.1}, "conductivity_over_the_bulk's_if_all_states_had_one_lifetime": 1.17}, "[100]": {"in_quanta_of_2e2_over_h_per_nm_of_width": 12.1, "per_area_of_the_cross_section_per_fOhm_m2": 0.552, "the_bulk's_per_fOhm_m2": 0.365, "over_the_bulk's": 1.51, "quanta_with_the_chemical_potential_shifted_by_eV": {"-0.2": 12.9, "-0.1": 12.4, "+0.1": 11.6, "+0.2": 11.2}, "conductivity_over_the_bulk's_if_all_states_had_one_lifetime": 1.34}}, "density_of_states_at_the_chemical_potential_per_eV_and_atom_of_the_conductor": 0.34, "the_bulk's_density_of_states": 0.216, "work_function_eV": 5.36, "excess_energy_eV_per_atom": 0.235, "excess_energy_per_nominal_surface_J_m2": 1.98}, "PBEsol": {"lengths_scaled_by": 0.9942, "ballistic_conductance_along": {"[001]": {"in_quanta_of_2e2_over_h_per_nm_of_width": 12.0, "per_area_of_the_cross_section_per_fOhm_m2": 0.547, "the_bulk's_per_fOhm_m2": 0.422, "over_the_bulk's": 1.3, "quanta_with_the_chemical_potential_shifted_by_eV": {"-0.2": 13.4, "-0.1": 13.2, "+0.1": 11.0, "+0.2": 10.8}, "conductivity_over_the_bulk's_if_all_states_had_one_lifetime": 1.14}, "[100]": {"in_quanta_of_2e2_over_h_per_nm_of_width": 12.2, "per_area_of_the_cross_section_per_fOhm_m2": 0.557, "the_bulk's_per_fOhm_m2": 0.375, "over_the_bulk's": 1.49, "quanta_with_the_chemical_potential_shifted_by_eV": {"-0.2": 13.0, "-0.1": 12.6, "+0.1": 11.5, "+0.2": 11.3}, "conductivity_over_the_bulk's_if_all_states_had_one_lifetime": 1.29}}, "density_of_states_at_the_chemical_potential_per_eV_and_atom_of_the_conductor": 0.378, "the_bulk's_density_of_states": 0.227, "work_function_eV": 5.28, "excess_energy_eV_per_atom": 0.208, "excess_energy_per_nominal_surface_J_m2": 1.77}, "RPBE": {"lengths_scaled_by": 1.0101, "ballistic_conductance_along": {"[001]": {"in_quanta_of_2e2_over_h_per_nm_of_width": 12.2, "per_area_of_the_cross_section_per_fOhm_m2": 0.55, "the_bulk's_per_fOhm_m2": 0.429, "over_the_bulk's": 1.28, "quanta_with_the_chemical_potential_shifted_by_eV": {"-0.2": 13.2, "-0.1": 13.2, "+0.1": 11.6, "+0.2": 11.4}, "conductivity_over_the_bulk's_if_all_states_had_one_lifetime": 1.16}, "[100]": {"in_quanta_of_2e2_over_h_per_nm_of_width": 12.4, "per_area_of_the_cross_section_per_fOhm_m2": 0.559, "the_bulk's_per_fOhm_m2": 0.379, "over_the_bulk's": 1.47, "quanta_with_the_chemical_potential_shifted_by_eV": {"-0.2": 13.1, "-0.1": 12.8, "+0.1": 12.1, "+0.2": 11.8}, "conductivity_over_the_bulk's_if_all_states_had_one_lifetime": 1.33}}, "density_of_states_at_the_chemical_potential_per_eV_and_atom_of_the_conductor": 0.386, "the_bulk's_density_of_states": 0.244, "work_function_eV": 5.15, "excess_energy_eV_per_atom": 0.197, "excess_energy_per_nominal_surface_J_m2": 1.63}, "PBEsol+SOC": {"lengths_scaled_by": 0.9942, "ballistic_conductance_along": {"[001]": {"in_quanta_of_2e2_over_h_per_nm_of_width": 11.1, "per_area_of_the_cross_section_per_fOhm_m2": 0.509, "the_bulk's_per_fOhm_m2": 0.416, "over_the_bulk's": 1.22, "quanta_with_the_chemical_potential_shifted_by_eV": {"-0.2": 12.9, "-0.1": 12.3, "+0.1": 9.87, "+0.2": 9.75}, "conductivity_over_the_bulk's_if_all_states_had_one_lifetime": 1.07}, "[100]": {"in_quanta_of_2e2_over_h_per_nm_of_width": 11.3, "per_area_of_the_cross_section_per_fOhm_m2": 0.517, "the_bulk's_per_fOhm_m2": 0.369, "over_the_bulk's": 1.4, "quanta_with_the_chemical_potential_shifted_by_eV": {"-0.2": 12.5, "-0.1": 11.8, "+0.1": 10.4, "+0.2": 10.6}, "conductivity_over_the_bulk's_if_all_states_had_one_lifetime": 1.18}}, "density_of_states_at_the_chemical_potential_per_eV_and_atom_of_the_conductor": 0.384, "the_bulk's_density_of_states": 0.231}}, "agreement_on_the_conductance_per_area": {"[001]": {"range_across_methods_as_percent_of_their_mean": 8, "it_is": "above the bulk's in every method"}, "[100]": {"range_across_methods_as_percent_of_their_mean": 8, "it_is": "above the bulk's in every method"}}, "inside_the_film": {"about": "In r²SCAN. The shares of the conductance along [001] weigh each state by its projections on the atoms' spheres, which favour d orbitals.", "layers": 11, "spacings_of_the_top_layers_in_the_bulk_and_here_A": [[2.103, 2.207], [0.769, 0.626], [1.549, 1.598]], "percent_of_the_conductance_by_layer_from_the_top": [["Si2", 17.1], ["Hf", 16.3], ["Si", 2.8], ["Si", 2.3], ["Hf", 9.7], ["Si2", 3.6], ["Hf", 9.7], ["Si", 2.3], ["Si", 2.8], ["Hf", 16.3], ["Si2", 17.1]]}, "structure_in_r²SCAN": {"repeat_A": [[3.6376, 0.0, 0.0], [0.0, 3.6583, 0.0]], "currents'_directions": {"[001]": [1.0, 0.0, 0.0], "[100]": [0.0, 1.0, 0.0]}, "atoms_A": [["Si", 2.728, 1.829, 7.473], ["Si", 4.547, 3.658, 7.479], ["Hf", 4.547, 1.829, 9.683], ["Si", 2.728, 3.658, 10.309], ["Si", 4.547, 3.658, 11.906], ["Hf", 2.728, 1.829, 12.695], ["Si", 2.728, 3.658, 14.799], ["Si", 4.547, 1.829, 14.801], ["Hf", 4.547, 3.658, 16.905], ["Si", 2.728, 1.829, 17.694], ["Si", 4.547, 1.829, 19.291], ["Hf", 2.728, 3.658, 19.917], ["Si", 2.728, 1.829, 22.121], ["Si", 4.547, 3.658, 22.127]]}, "run_times": ["r²SCAN relaxation of a bulk crystal, in VASP, 4 runs (2 to 6 atoms): 14 to 372 s each on 16 vCPUs (AMD EPYC, Intel Xeon).", "r²SCAN bands of a bulk crystal, in VASP (6 atoms): 3,902 s on 32 vCPUs (Intel Xeon).", "PBEsol relaxation of a bulk crystal, in VASP, 4 runs (2 to 6 atoms): 5 to 197 s each on 16 vCPUs (Intel Xeon).", "PBEsol bands of a bulk crystal, in VASP (6 atoms): 1,772 s on 32 vCPUs (Intel Xeon).", "RPBE relaxation of a bulk crystal, in VASP, 4 runs (2 to 6 atoms): 10 to 312 s each on 16 vCPUs (AMD EPYC, Intel Xeon).", "RPBE bands of a bulk crystal, in VASP (6 atoms): 1,816 s on 32 vCPUs (AMD EPYC).", "PBEsol bands with spin–orbit coupling of a bulk crystal, in VASP (6 atoms): 18,335 s on 32 vCPUs (AMD EPYC).", "PBEsol relaxation of a film, in VASP, 2 runs (14 atoms): 479 to 1,152 s each on 16 vCPUs (AMD EPYC).", "r²SCAN relaxation of a film, in VASP (14 atoms): 1,600 s on 16 vCPUs (Intel Xeon).", "r²SCAN single point of a film, in VASP, 2 runs (14 atoms): 921 to 1,495 s each on 16 vCPUs (AMD EPYC, Intel Xeon).", "r²SCAN bands of a film, in VASP (14 atoms): 4,135 s on 16 vCPUs (AMD EPYC).", "r²SCAN single point of a bulk crystal, in VASP, 2 runs (2 to 6 atoms): 27 to 665 s each on 16 vCPUs (AMD EPYC).", "PBEsol bands of a film, in VASP (14 atoms): 1,549 s on 16 vCPUs (AMD EPYC).", "PBEsol single point of a bulk crystal, in VASP, 2 runs (2 to 6 atoms): 9 to 191 s each on 16 vCPUs (AMD EPYC, Intel Xeon).", "RPBE bands of a film, in VASP (14 atoms): 1,947 s on 16 vCPUs (AMD EPYC).", "RPBE single point of a bulk crystal, in VASP, 2 runs (2 to 6 atoms): 9 to 192 s each on 16 vCPUs (AMD EPYC).", "PBEsol bands with spin–orbit coupling of a film, in VASP (14 atoms): 8,688 s on 16 vCPUs (AMD EPYC)."]}